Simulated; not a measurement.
{"formula": "Na5TlBr6", "space_group": "C2/m", "property": "effective masses", "method": {"name": "r²SCAN+rVV10 without spin–orbit coupling or phonons, as the bare bands' conductivity masses, averaged over each edge's carriers at 300 K", "program": "The DFT code and BoltzTraP2 26.3.1", "known_error": "Without spin–orbit coupling, masses in compounds of Tl, Pb, Bi, Po or At can be far off, and in our tests on two lead chalcogenides were about four times the measured ones or more."}, "notes": ["A carrier's mass is the harmonic mean over directions.", "The distance to the next band is the least at one k-point, among the states within 0.1 eV of the edge.", "Spin–orbit coupling on its heavy atoms can change the masses markedly.", "Coordinates of k are in the reciprocal axes of the conventional cell.", "The remaining notes are on the crystal's structure and ground state.", "Without spin–orbit coupling, the gap in r²SCAN+rVV10 of a halide of Tl or Pb is typically about 10% too narrow.", "With spin–orbit coupling a gap in r²SCAN+rVV10 is usually too narrow, so it needn't be nearer the real one than the gap without."], "structure": {"cell": {"a": 7.422, "b": 12.836, "c": 7.391, "beta": 109.68}, "sites": [["Na", "2a", 0, 0, 0], ["Na", "4g", 0, 0.3384, 0], ["Na", "4h", 0, 0.1681, 0.5], ["Tl", "2d", 0, 0.5, 0.5], ["Br", "4i", 0.2343, 0, 0.7641], ["Br", "8j", 0.2346, 0.1776, 0.2404]], "relaxed_in": "r²SCAN+rVV10", "starting_structure": "a calculated one from the Alexandria database"}, "values": {"electron_mass_mₑ": 0.73, "electron_masses_by_direction_mₑ": {"along b": 0.51, "at 3° from a": 0.53, "at 3° from the normal to the ab plane": 3.6}, "electron_density_of_states_mass_mₑ": 1.4, "effective_density_of_conduction_states_at_300_K_per_cm3": 4e+19, "conduction_bottom_at": "near k = (0.01, 0, −0.36)", "distance_to_the_next_conduction_band_eV": 0.49, "hole_mass_mₑ": 2.2, "hole_masses_by_direction_mₑ": {"at 4° from [101]": 1.0, "along b": 4.0, "at 4° from [10−1]": 7.9}, "hole_density_of_states_mass_mₑ": 4.2, "effective_density_of_valence_states_at_300_K_per_cm3": 2.2e+20, "valence_top_at": "near k = (0.23, 0, 0.28)", "distance_to_the_next_valence_band_eV": 0.94}, "ground_state": {"method": "r²SCAN+rVV10", "program": "dft", "energy_above_hull_meV_per_atom": 25, "magnetic_order": "none"}, "run_times": {"this_property": ["r²SCAN+rVV10 single point with band energies, 5 runs (12 atoms, 3×3×3 k-mesh): from 4 s (bands at 55 k-points) to 26 s (bands at 320 k-points) on 16 vCPUs, summing to 69 s.", "r²SCAN+rVV10 single point with band energies, 2 runs (12 atoms, 3×3×3 k-mesh): 7 s (bands at 1 k-point) and 9 s (bands at 12 k-points) on 4 vCPUs (Intel Xeon).", "BoltzTraP2, band interpolation and Boltzmann transport (12 atoms, 3 bands, 566 irreducible k-points): 19 s on 4 vCPUs (AMD EPYC).", "Together these used 21 vCPU-minutes."]}}